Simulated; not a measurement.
{"formula": "K2FeO4", "space_group": "Pnma", "property": "orbital make-up of the electronic states", "method": {"name": "r²SCAN+U (U = 2.5 eV on Fe), with Löwdin's projections of the states", "program": "our DFT code", "known_error": "In our tests on eleven compounds of Cr to Ni, VASP's U, which acts on other orbitals than our DFT code's, gave the d states 1 to 9 points more of the valence edge, in one made the lowest empty state another band's, and moved the d states' centre up by up to 0.4 eV and the anion's p down by up to 0.6 in the five where those were compared, while another choice of orbitals often changes a share by 10 to 60% of itself."}, "notes": ["Our DFT code projects the states on free atoms' orbitals, made orthogonal by Löwdin's method, and our own script averages over energy, so counts and shares are approximate.", "A shell's centre is the mean energy of the middle 80% of its filled states, over all its element's atoms, and its marks are the means around their 10% and 90% points. Its count includes its share of the bonds, so a formally empty shell has one too.", "What a shell has below the lowest energy that is counted, as in the 2s bands of N, O and F, is left out, so its count can be short.", "Energies are from the valence-band top, and states are counted down to −12 eV, or −17 for K 3p. A shell may have gaps between its marks, so its centre is a mean and needn't be a level. Weight in a distant band can pull a mark far out, and the centre too.", "The U lowers the filled states of the shell that it acts on and raises the empty ones, so these figures depend on its size.", "The shares of the highest filled and the lowest empty state are means over any states that are degenerate with them. Those within 0.3 eV can differ, since a flatter band nearby can outweigh that state.", "The rest of the states lies in shells that aren't named, such as most elements' outer s, or in no orbital, as between the atoms. Most metals' empty p shells aren't projected on, so their neighbours' counts and shares take in part of that weight.", "The remaining notes are on the crystal's structure and ground state.", "In our tests on oxides, the gap in r²SCAN with a U missed measured ones by 0.5 eV on average, and was about as often too wide as too narrow.", "r²SCAN+U can choose the wrong magnetic order, or give one to a crystal that really has none."], "caution": "The crystal's structure or ground state is in some doubt; see the notes after the results.", "values": {"filled_shells": {"K 3p": {"electrons_per_atom": 6.0, "centre_eV": -11.56, "lower_mark_eV": -11.9, "upper_mark_eV": -11.3}, "Fe 3d": {"electrons_per_atom": 5.7, "centre_eV": -4.85, "lower_mark_eV": -6.2, "upper_mark_eV": -2.2}, "O 2p": {"electrons_per_atom": 4.8, "centre_eV": -2.22, "lower_mark_eV": -4.7, "upper_mark_eV": -0.4}}, "shares_within_0.3_eV_of_the_valence_band_top_percent": {"O 2p": 75, "Fe 3d": 22, "the rest": 3}, "shares_within_0.3_eV_of_the_conduction_band_bottom_percent": {"O 2p": 52, "Fe 3d": 42, "the rest": 6}, "shares_of_the_highest_filled_state_percent": {"O 2p": 76, "Fe 3d": 22, "the rest": 2}, "shares_of_the_lowest_empty_state_percent": {"O 2p": 48, "Fe 3d": 45, "the rest": 8}}, "structure": {"cell": {"a": 7.648, "b": 5.789, "c": 10.263}, "sites": [["K", "4c", 0.0168, 0.25, 0.1952], ["K", "4c", 0.3387, 0.25, 0.9107], ["Fe", "4c", 0.2691, 0.25, 0.5774], ["O", "4c", 0.2031, 0.25, 0.4248], ["O", "4c", 0.4824, 0.25, 0.5866], ["O", "8d", 0.1896, 0.019, 0.6486]], "relaxed_in": "r²SCAN+U (U = 2.5 eV on Fe)", "starting_structure": "a calculated one from the Materials Project"}, "ground_state": {"method": "r²SCAN+U", "program": "our DFT code", "energy_above_hull_meV_per_atom": 73, "magnetic_order": "antiferromagnetic", "kind_of_order_is_decided_in_this_method": false}, "notes_on_the_results": {"notes": ["The highest energy at which K 3p holds most of the states is −11.21 eV, and the next band begins 4.95 eV above that.", "The remaining notes are on the crystal's structure and ground state.", "The magnetic order is undecided, since the lowest states are too close to rank with confidence.", "The gap depends on the order: in r²SCAN+U and on the same k-points, another state, with a net moment of 1.0 μB per formula unit, has a gap that is 0.14 eV narrower.", "The electrons with a U may settle in several states, and this is the lowest that a search found in this cell."]}, "run_times": {"this_property": ["Our DFT code, r²SCAN+U single point with density of states (28 atoms, 60 k-points, 480-point k-mesh for the density of states, spin-polarised): 4.7 min on 16 vCPUs (AMD EPYC)."]}}